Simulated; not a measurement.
{"formula": "Bi3InO6", "space_group": "R-3", "property": "point defect", "of": {"defect": "interstitial Bi"}, "method": {"name": "r²SCAN supercell at one k-point, searched from several starting structures in PBEsol, relaxed in VASP, given its energies by single points in our DFT code, corrected for its size, and set against HSE06's band edges", "program": "VASP 6.6.1 for the supercells' structures, with our DFT code for their energies, our DFT code for the band edges and the permittivity, and pydefect 0.10.1 for the correction", "known_error": "This sort of defect wasn't checked systematically, but donors' levels deeper than 0.1 eV were 0.4 eV from measured ones on average, and anion vacancies' 0.6 eV; formation energies were 0.5 eV off for Schottky and Frenkel pairs, nearly all in halides, and a like calculation of neutral oxygen vacancies was 0.8 eV off. All those tests but the oxygen vacancies' had VASP's energies for the supercells, and not our DFT code's. The cells weren't relaxed again in our DFT code, which would usually change the energies only slightly. A capture's relaxation and emission peak are more sensitive to that."}, "notes": ["Charges from +5 to +1 were calculated, in a supercell of 60 atoms whose images lie 10.3 Å apart. There, at one mean-value k-point, away from Γ, VASP relaxed 19 defect structures with PBEsol, and then, with r²SCAN, the best at each charge that the defect held. A relaxation stops, often at its first step in the second functional, once it is predicted to gain under 4 meV more in the first or 8 meV in the second, and that gain is counted. One that runs out of steps may have up to 50 meV left. The size correction (after Kumagai and Oba) uses a static permittivity of 15 to 28 by axis.", "Each charge's spin was chosen at a k-point that splits degenerate levels, and in PBEsol unless another came close there, so a higher one may be the true one. Only its likeliest places were calculated, so a lower one may have been missed. Only the nearest neighbours are listed, so longer bonds may be left out. In such a compound of Bi, HSE06's gap may be too wide as well as too narrow, and the levels' depths err with it. The edges' error also passes into the formation energies of charged states, and of those with a shallow or localised carrier.", "The remaining notes are on the crystal's structure and ground state.", "With spin–orbit coupling a gap in r²SCAN is usually too narrow, so it needn't be nearer the real one than the gap without."], "caution": "Some of these results are doubtful; see the notes after them.", "values": {"host_band_gap_eV": 3.38, "stable_charges": [5, 3, 1], "further_charges_may_be_stable": true, "transition_levels": [{"charges": "+5/+3", "above_valence_band_eV": null, "below_conduction_band_eV": null}, {"charges": "+3/+1", "above_valence_band_eV": 1.91, "below_conduction_band_eV": 1.47}], "formation_energy_with_fermi_level_at_valence_band_top_eV": {"+5": null, "+3": -2.49, "+2": -0.48, "+1": 1.34}, "formation_energy_with_fermi_level_in_mid_gap_eV": 2.58, "growth_for_these_energies": {"favours_the_defect": "most", "chemical_potentials_from_elements_at_0_K_eV": {"Bi": 0.0}, "in_equilibrium_with": ["the phases into which the crystal would decompose, in its place", "elemental Bi"]}, "opposite_growth": {"chemical_potentials_from_elements_at_0_K_eV": {"Bi": -1.56}, "in_equilibrium_with": ["the phases into which the crystal would decompose, in its place", "O₂ gas at 1000 K and 1 bar", "solid Bi₂O₃ from the Materials Project"], "adds_to_formation_energy_eV": 1.56}, "capture_of_a_carrier": {"charge_before": 1, "captures": "hole", "zero_phonon_line_eV": 1.82, "relaxation_energy_eV": 0.83, "mean_phonon_energy_meV": 41, "huang_rhys_factor": 20.5, "classical_barrier_to_nonradiative_capture_eV": 0.29, "emission_peak_if_radiative_eV": 0.99, "emission_width_at_300_K_eV": 0.53}}, "structure": {"cell": {"a": 10.327, "c": 10.749}, "sites": [["Bi", "18f", 0.05, 0.2571, 0.2031], ["In", "3a", 0, 0, 0], ["In", "3b", 0, 0, 0.5], ["O", "18f", 0.0202, 0.1725, 0.8715], ["O", "18f", 0.0562, 0.2017, 0.3936]], "relaxed_in": "r²SCAN", "starting_structure": "a calculated one from the Alexandria database"}, "ground_state": {"method": "r²SCAN", "program": "our DFT code", "energy_above_hull_meV_per_atom": 59, "magnetic_order": "none"}, "notes_on_the_results": {"notes": ["Aligned by the mean electrostatic potential, HSE06's valence-band top lies 0.45 eV below r²SCAN's, and its conduction-band bottom 0.21 eV above r²SCAN's, whose gap is 2.72 eV with the supercell's settings. These values leave out spin–orbit coupling, which narrows the ground state's gap by 0.23 eV. Unless it is said below, a deep level stays put while those edges move, so its depth changes by that edge's shift.", "The formation energies and levels are from single points in our DFT code with r²SCAN, at the same k-point, on the structures that VASP relaxed: the perfect cell's and the defect's at charges of +5, +4, +3, +2 and +1. The elements' energies are our DFT code's too, as the chemical potentials are. The structures, the spins, the orbitals that decide which states count, the band masses and the relaxation that follows a capture are VASP's. So are r²SCAN's own gap and band edges above, and the energy by which the perfect crystal traps a carrier, which therefore compares only roughly with the energies here.", "The level (+3/+1) takes more than one electron at once, but there the charge +2 lies 0.09 eV higher, so near that a negative U isn't shown. It isn't known whether the defect can turn negative.", "At a charge of +3, it has 4 O at 2.17 to 2.53 Å, and one O atom has moved 0.7 Å towards it. At a charge of +1, it has 3 O at 2.27 to 2.32 Å, and one In atom has moved 1.7 Å away from it. At a charge of +5, it has 3 O at 2.12 to 2.25 Å.", "These energies put the crystal 59 meV per atom above its competing phases of other formulas, so it is taken as level with them, which narrows the chemical potentials' range or fixes them.", "At a charge of +1 the defect can capture a hole from the valence-band top, which frees 1.82 eV. The atoms then move, by 5.2 amu^½ Å in mass-weighted distance, and give 0.83 eV to phonons, so the emission peaks at 0.99 eV. Of that relaxation, 0.31 eV is the correction for the cell's size, mostly for the ions' polarisation beyond it. The motion and its forces are only those within the cell. By the forces that set off that motion, the phonons' mean energy is 41 meV, and so the Huang–Rhys factor is 20. That makes the band 0.43 eV wide at half its height in the cold, and 0.53 eV at 300 K. The two states' parabolas cross 0.29 eV up, which is the classical barrier to capture without light. Any error in HSE06's gap passes into these energies. This capture is at the level (+2/+1), 1.82 eV above the valence-band top and 1.56 eV below the conduction-band bottom. That isn't among the levels above, since the state at a charge of +2 misses being stable by 0.09 eV where it comes nearest. In that state, with one unpaired electron and 56% of the atoms' spin on one Bi, it has 3 O at 2.26 Å, and one In atom has moved 2.0 Å away from it. Stiff modes rule the phonons' mean energy, so the Huang–Rhys factor is a lower bound. The hole is taken from its band's edge, though by this method it first traps itself in this crystal, by 0.47 eV, which would lower the zero-phonon line by as much. In our tests in GaN, this method's emission peaks were 0.15 to 0.9 eV too low.", "At a charge of +5 the correction for the cell's size is 1.4 eV. It takes the charge as a point, and hasn't been tested here at so high a charge, so what rests on that state is less sure than usual. Not every starting structure settled in the search for a distortion that traps an electron at a charge of +5, so a lower state at a charge of +4 may have been missed.", "These further numbers aren't settled. At a charge of +4 the search for a trapped electron found one that is bound, but its level reached the gap's other edge, where this method can't follow it. With a calculated band mass of 1 free-electron masses, a hydrogen-like model would bind the electron at a charge of 0 by roughly 0.026 eV.", "No charge more negative than +1 was calculated. The defect may rearrange again to take more carriers, so which of those are stable isn't known.", "These numbers aren't settled, and are only for information. With the Fermi level at the valence-band top, the formation energy came out at 4.70 eV or less at a charge of 0. A bound isn't a run's energy, but that of the next charge with a weakly bound carrier added.", "With the Fermi level at the valence-band top, the formation energy is −2.26 eV at a charge of +4. By these runs that charge is never stable.", "O₂ is taken as no richer than at 1000 K and 1 bar, and all else is at 0 K. With the Fermi level near enough to the valence-band top its energy may be below zero, and if so it would form until it had pushed the Fermi level back. No growth is in equilibrium with so unstable a crystal. Its own atoms' chemical potentials are on average 0.06 eV higher than those that are used, and one element's may be many times that, which would shift the formation energies, but not the levels.", "At one or more charges, the potentials at the distant atoms, on which the correction for the supercell's size is aligned, disagree among themselves. So that correction is unusually uncertain there, and the values that it's likeliest to spoil aren't given.", "The remaining notes are on the crystal's structure and ground state.", "Without spin–orbit coupling, a wide gap in r²SCAN of an oxide of Bi is typically within about 10% of the measured edge of absorption."]}, "run_times": {"this_property": ["Our DFT code, r²SCAN single point, 7 runs: from 14 s (20 atoms, 54 k-points) to 51 s (61 atoms, 1 k-point, spin-polarised, charged cell) on 4 vCPUs (Intel Xeon), summing to 3.8 min.", "Our DFT code, HSE06 single point with band energies (20 atoms, 54 k-points, bands at 3 k-points): 2.9 min on 16 vCPUs (AMD EPYC).", "Our DFT code, r²SCAN single point with band energies (20 atoms, 81 k-points, bands at 4 k-points): 11 s on 4 vCPUs (Intel Xeon 6975P-C).", "Our DFT code, r²SCAN DFPT Γ-point phonons, permittivity and Born charges with their ground state (20 atoms, 54 k-points, further k-points of its own for the field's response): 74 s on 16 vCPUs (AMD EPYC).", "pydefect, finite-size charge corrections, 35 runs: 2 to 6 s each on 4 vCPUs, summing to 90 s.", "Its runs, timed or not, include those on the perfect crystal, and any on an element, but not those behind its hull of competing phases."]}}